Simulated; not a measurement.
{"formula": "Rb3LaHo2Se6", "space_group": "C2/m", "property": "Bader charges", "method": {"name": "r²SCAN+rVV10, with Bader's analysis of the density", "program": "our DFT code", "known_error": "In our tests on ten compounds of lanthanides with 4f in the core, our DFT code's charge on the lanthanide was 0.03 to 0.08 e higher than VASP's, and no other element's differed by more."}, "notes": ["A Bader charge is not an oxidation state: in a salt it's usually smaller, and in an alloy it also counts how the atoms share the space.", "Our own script averages the atoms' charges, and gives any maximum of the density on a bond between two like atoms of a non-metal or metalloid to those atoms.", "The remaining notes are on the crystal's structure and ground state.", "Ho is calculated as trivalent, with its 4f electrons held in the core, so their moment and levels are left out. Its PAW file is pslibrary's, regenerated with an added f projector that was set by agreement with VASP.", "The gap in r²SCAN+rVV10 is usually too narrow, but the 4f levels that are left out, above all Pr's and Tb's, can really lie inside a wide gap, and make the real one narrower still."], "structure": {"cell": {"a": 7.378, "b": 12.781, "c": 8.268, "beta": 107.34}, "sites": [["Rb", "2a", 0, 0, 0], ["Rb", "4g", 0, 0.3363, 0], ["La", "2d", 0, 0.5, 0.5], ["Ho", "4h", 0, 0.167, 0.5], ["Se", "4i", 0.2191, 0, 0.6982], ["Se", "8j", 0.24, 0.3265, 0.6993]], "relaxed_in": "r²SCAN+rVV10", "starting_structure": "a calculated one from the Alexandria database"}, "values": {"mean_charges_e": {"Rb": 0.79, "La": 1.85, "Ho": 1.91, "Se": -1.34}, "mean_basin_volumes_Å3": {"Rb": 28.4, "La": 22.0, "Ho": 16.4, "Se": 38.7}}, "ground_state": {"method": "r²SCAN+rVV10", "program": "our DFT code", "energy_above_hull_meV_per_atom": 7, "magnetic_order_without_4f_moments": "none"}, "run_times": {"this_property": ["Our DFT code, r²SCAN+rVV10 single point with Bader charges (12 atoms, 108 k-points): 10 s on 16 vCPUs (AMD EPYC)."]}}